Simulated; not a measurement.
{"formula": "YCu6O8Br", "space_group": "Fm-3m", "property": "optical response and colour of a metal", "method": {"name": "r²SCAN", "program": "dft", "known_error": "In our tests on 21 metals, its reflectance near 633 nm missed the measured one by 4 percentage points in the median, but by 19 to 28 in copper, TiN and AuAl₂, and in an earlier test by 38 in VN."}, "notes": ["The spectrum is that of independent particles, without local fields or spin–orbit coupling. The free electrons' damping isn't calculated, but taken as 0.1 eV. The transitions between bands are smeared by 0.1 eV, and their lifetimes, which would smooth peaks and dips, are left out.", "A reflectance is a flat surface's at normal incidence, and the colour is that of its mirror reflection in daylight. They and ε are means over polarisations. The film is free-standing and has that mean ε, and the sunlight is AM1.5G. The sphere is far smaller than the wavelength, and a value for a range is a mean over photon energy.", "The lowest plasmon is taken as the first energy at which ε₁ rises through zero with an ε₂ under 2, or under 5 if that zero is sharp. The strongest peak of energy loss can lie far higher. Over 8 eV ε₁ often grazes zero, so the plasmon can be many eV wide, and another zero could have counted. Its energy hasn't been tested against measurement.", "The remaining notes are on the crystal's structure and ground state.", "Without a U, r²SCAN can turn an insulating oxide or halide with moments into a metal.", "r²SCAN can give a metal moments that are too large, or that the real one lacks, and can choose the wrong order."], "caution": "Some of these results are doubtful; see the notes after them.", "structure": {"cell": {"a": 9.197}, "sites": [["Y", "4a", 0, 0, 0], ["Cu", "24d", 0, 0.25, 0.25], ["Br", "4b", 0.5, 0.5, 0.5], ["O", "32f", 0.1446, 0.1446, 0.1446]], "relaxed_in": "r²SCAN", "starting_structure": "a guess, made by putting other elements into another crystal's structure, and relaxing or resizing it with learned potentials"}, "values": {"unscreened_plasma_energy_of_free_electrons_eV": 1.29, "polarisation_of_plasmon_and_onset": "in the direction in which the crystal conducts best", "lowest_plasmon_eV": 12.59, "interband_onset_eV": null, "reflectance_percent": {"450 nm": 27, "550 nm": 26, "633 nm": 28, "650 nm": 30}, "permittivity_at_633_nm": {"ε1": 3.2, "ε2": 6.2}, "interband_ε2": {"0.5 eV": 15, "0.75 eV": 11, "1 eV": 6.2, "1.25 eV": 4.2, "1.5 eV": 5.7, "2 eV": 5.6, "3 eV": 5.0, "5 eV": 2.0}, "colour_CIELAB": {"L*": 58, "a*": 0, "b*": -1, "C*": 1}, "sunlight_absorbed_by_an_opaque_piece_percent": 72, "daylight_through_a_10_nm_film_percent": 57, "width_of_hyperbolic_range_eV": null, "absorption_of_a_small_sphere_in_water_um2_per_um3": {"400 to 700 nm": 19, "700 to 1350 nm": 7.3}, "mean_interband_ε2_from_800_to_2500_nm": 7.6}, "ground_state": {"method": "r²SCAN", "program": "dft", "energy_above_hull_meV_per_atom": 0, "magnetic_order": "ferrimagnetic"}, "notes_on_the_results": {"notes": ["The free electrons' plasma energy is 1.29 eV (1.6 at 45° from a, 1.1 at 45° from b and 1.1 along c). The plasmon is given for light polarised in the direction in which the crystal conducts best. That polarisation's ε₁ first rises through zero at 0.32 eV, but with an ε₂ of 24 that is too damped to count as a plasmon. The lowest zero that is sharp, or has little loss, is the plasmon at 12.59 eV.", "Up to 8 eV, the mean ε₂ of the transitions between bands has local peaks of 15 at 0.5 eV, 7.4 at 1.8 eV and 4.0 at 6.6 eV. For light polarised in the direction in which the crystal conducts best, the ε₂ of the transitions between bands is already over 1 at 0.3 eV, the lowest energy that is looked at, so no onset is given. A clear window, in which it stays under 1 just above the plasmon, is looked for only where the plasmon lies under 5 eV.", "At 633 nm, depending on the polarisation, the reflectance runs from 25 to 32%, a contrast of 7 points.", "Between 0.5 and 5 eV, a small sphere of it in water absorbs with its most prominent peak at 3.44 eV, where its cross-section for each volume is 39 μm² per μm³ and ε is 0.65 + 3.6i for the polarisation that absorbs most. The sphere's plasmon needs ε₁ near −3.5 and a small ε₂.", "r²SCAN puts the filled d bands of Cu too high, so any transitions from them begin too low, in a true metal by some tenths of an eV. These are the figures of the magnetic order that is given, and can change much with that order. The plasma energy and colour can be far off if the moments are false. Its magnetic order, with its orbitals, has less symmetry than the structure, and so adds to any difference between polarisations. Domains, or warmth, would average that part out.", "The order of its spins splits polarisations that the structure makes alike, so its contrast between polarisations and any hyperbolic range may owe something to that order, and aren't given as values.", "The remaining notes are on the crystal's structure and ground state.", "In its magnetic order, a distortion strains the crystal by up to 0.3% and shifts atoms by up to 0.03 Å, which is averaged out in the structure that is given."]}, "run_times": {"this_property": ["r²SCAN single point with independent-particle optics (16 atoms, 8×8×8 k-mesh, 160 bands, k·p interpolation between the k-points, spin-polarised): 54 s on 16 vCPUs (AMD EPYC)."]}}